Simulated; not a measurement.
{"fragment": "Al(CH3)Br2", "formula": "AlCH3Br2", "face": "γ-TiAl(110)", "about": "Part of a network of reactions for the thermal atomic layer deposition of TiAl on itself. The slab was cut from the crystal at rev-vdW-DF2's lattice (a = 2.808, c = 4.064 Å), and is 8.4 Å thick, with its lowest 57% of atoms held and Al outermost. Its indices are those of the usual four-atom cell, whose a is √2 times that one. In rev-vdW-DF2 it had the lowest surface energy, by only 1 to 3%, of 8 endings of 5 low-index faces that aren't polar, each in its smallest cell, at chemical potentials midway between those of the film's equilibria with its two neighbouring solids. In rev-vdW-DF2's tests of this slab with Cl, CO and an adatom, a finer k-mesh than the energies' moved an energy of adsorption by up to 0.02 eV (1.3%), a wider cell (where the site was the same) by 0.02 eV (1.4%), and more held layers by 0.09 eV (6.0%), where the percentages are of those energies' mean size. The film is taken to be this form of the crystal, though it may grow in another, or be amorphous. The clean slab has no moment in rev-vdW-DF2, but r²SCAN+rVV10 has a magnetic state that is 5 meV an atom lower, which isn't used.", "method": "Plane-wave PAW DFT. rev-vdW-DF2 made the structures and vibrations, from starts that learned potentials proposed, and r²SCAN+rVV10, optB88-vdW and RPBE are single points on those structures. optB88-vdW is close kin to rev-vdW-DF2, so their agreement shows little, and RPBE has no dispersion, so it binds large fragments too weakly. A star marks what is adsorbed. Each fragment is alone in its cell on a clean face, where a film that grows is crowded and rough. Energies are electronic, with no zero-point energy unless they say so. The slab is Al48Ti36, with its lowest 48 atoms held, in a cell of 1.37 nm² by 25 Å, with a dipole correction. Its k-mesh is 2×2 shifted for structures and 3×3 for energies, which are extrapolated from a Gaussian smearing of 0.2 eV. Each energy had a search for lower electronic states. rev-vdW-DF2's also tested for a magnet, and the other methods have spin only where it found one. Free molecules and solids were relaxed in rev-vdW-DF2 too, in cells and meshes of their own, and each method has one cutoff for them and the slab. Atoms count as bonded within 1.22 times the sum of their covalent radii plus 0.1 Å, and hollows of different stacking aren't told apart. Wavenumbers are with the slab held still, so by the reduced mass the stretch of a bond to one of its atoms is too low, by up to about half where that atom is much the lighter.", "search": "The learned potential PET-MAD relaxed 112 starts, which were made by docking it at random sites. It then tried 64 changes to the lowest. Another learned potential relaxed 144 more starts. DFT relaxed 5 of the proposed structures.", "known_errors": ["Against 9 binding energies of H, O and small molecules on Ru, Rh and Ir, derived from measurements, the mean absolute error was 0.33 eV (29% of the mean size) in rev-vdW-DF2, 0.49 (43%) in r²SCAN+rVV10, 0.33 (29%) in optB88-vdW and 0.29 (25%) in RPBE. In rev-vdW-DF2, all of them were too strong. RPBE's error is mostly that of NH₃ and two alkanes, which it binds too weakly or not at all. In rev-vdW-DF2, 7 differences between them of over 0.2 eV (0.61 on average) were 25% off, and 100% had the right sign. So rev-vdW-DF2 missed our pass mark (0.2 eV and 25%, with differences under 50% off and 85% right in sign). Trends between faces are barely tested. No measured case had a halogen, a precursor or a large ligand, or was on Mo or a compound.", "In all 26 whole reactions that were checked against tabulated enthalpies (of metal halides, carbonyls and RuO₄), all four methods put the way from the gaseous precursor to the film too far uphill, by a mean 1.6 to 1.9 eV a molecule (47% to 57% of the mean size). Their spread doesn't show this error, and how it's shared among the steps is unknown.", "A random 75 early fragments were searched again, about three times as hard and from another seed. In rev-vdW-DF2 that found a state over 0.1 eV lower (3% of a mean formation energy) in 6 of them, by at most 0.8 eV. The larger ones among them had had about 50 to 65 starts on PET-MAD, where later ones have 112."], "first_starts_that_became_something_else_on_PET-MAD": {"Al(CH3)Br* + Br*": 6}, "adsorption_energy_eV": {"reaction": "Al(CH3)Br2(g) → Al(CH3)Br2*", "rev-vdW-DF2": -1.8, "r²SCAN+rVV10": -1.93, "optB88-vdW": -1.8, "RPBE": -0.99, "range": "0.94 eV, 58% of their mean size (0.13 eV without RPBE)", "signs": "agree"}, "formation_energy_eV": {"reaction": "Al(solid) + 2 HBr(g) + CH4(g) → Al(CH3)Br2* + 1.5 H2(g)", "rev-vdW-DF2": -3.31, "r²SCAN+rVV10": -3.47, "optB88-vdW": -3.55, "RPBE": -2.41, "range": "1.14 eV, 36% of their mean size (0.24 eV without RPBE)", "signs": "agree"}, "desorption": {"about": "Whole, by detailed balance with an ideal gas, assuming that every collision sticks with no barrier, on 15 sites a nm². It may react sooner. The adsorbate's atoms vibrate harmonically on a rigid slab, with imaginary modes and those under 50 cm⁻¹ raised to that, which understates the entropy of what is loosely bound.", "°C": [200, 300, 400], "rev-vdW-DF2_zero_point_change_on_adsorbing_eV": 0.0, "free_energy_of_adsorption_at_10_Pa_eV": {"rev-vdW-DF2": [-0.46, -0.19, 0.07], "r²SCAN+rVV10": [-0.59, -0.32, -0.06], "optB88-vdW": [-0.46, -0.19, 0.07], "RPBE": [0.35, 0.62, 0.89]}, "log10_rate_constant_per_s": {"rev-vdW-DF2": [-1.1, 2.0, 4.2], "r²SCAN+rVV10": [-2.5, 0.9, 3.2], "optB88-vdW": [-1.1, 2.0, 4.2], "RPBE": [7.5, 9.2, 10.3], "range": [10.0, 8.3, 7.1], "range_without_RPBE": [1.4, 1.1, 1.0]}}, "in_rev-vdW-DF2": {"bonded": "Al to 4 Al and 1 Ti; Br to 1 Al (×2)", "bonds_to_the_slab_Å": {"Al1–Ti(s)": [2.8], "Al1–Al(s)": [2.93, 2.93, 2.99, 3.0], "Br2–Al(s)": [2.5], "Br3–Al(s)": [2.5]}, "own_bonds_Å": {"Al1–Br2": 2.62, "Al1–Br3": 2.61, "Al1–C4": 1.98, "C4–H5": 1.1, "C4–H6": 1.1, "C4–H7": 1.1}, "bader_charge_e": -1.05, "bader_charges_e": {"Al1": 1.3, "Br2": -0.82, "Br3": -0.82, "C4": -0.69, "H5": -0.02, "H6": -0.02, "H7": 0.01}, "work_function_eV": {"clean": 4.29, "with_it": 4.73}, "d_band_centre_of_the_bonded_atoms_when_clean_eV": 1.13, "largest_move_of_a_slab_atom_Å": 0.18, "wavenumbers_cm-1": "27 40 46 76 97 112 126 137 168 171 209 220 599 636 658 1168 1383 1386 2913 2984 3008", "poses_and_their_eV_above_it_on_the_structures_mesh": [["Al to 4 Al and 1 Ti; Br to 1 Al (×2)", 0.0], ["Al to 4 Al and 1 Ti; Br to 1 Al (×2)", 0.1], ["Al to 3 Al and 1 Ti; Br to 1 Al (×2); C to 1 Al", 0.23]], "structure_Å": "Al1 0.00 0.00 1.60; Br2 -1.90 -1.46 2.65; Br3 1.91 -1.44 2.65; C4 -0.02 1.42 2.97; H5 0.86 2.09 2.87; H6 -0.92 2.05 2.88; H7 0.00 0.98 3.98; Ti(s) 0.00 -0.03 -1.20; Al(s) -2.10 -1.44 0.16; Al(s) 2.11 -1.44 0.16; Al(s) -2.08 1.39 -0.04; Al(s) 2.09 1.39 -0.04"}, "doubts": ["Some of these results are doubtful; see the notes after them."], "notes_on_the_results": {"doubts": ["In DFT 1 of its 5 starts didn't stay whole, and the lowest of those became Al(CH3)Br* + Br*, so this minimum may be a high and short-lived one, whose energy is no guide to how strongly the face binds it."]}, "run_times": ["a search for a fragment's poses with the learned potential PET-MAD (91 atoms): 764 s on 16 vCPUs (Intel Xeon).", "relaxations with a learned potential, and not DFT (91 atoms): 25 s on one shared H100.", "rev-vdW-DF2 relaxation of a slab, 6 runs (84 to 91 atoms): 24 to 567 s each on 16 vCPUs (AMD EPYC, Intel Xeon).", "rev-vdW-DF2 single point on a slab, with a search for lower electronic states, 3 runs (84 to 91 atoms): 22 to 260 s each on 16 vCPUs (AMD EPYC).", "r²SCAN+rVV10 single point on a slab, with a search for lower electronic states, 2 runs (84 to 91 atoms): 85 to 605 s each on 16 vCPUs (AMD EPYC, Intel Xeon).", "optB88-vdW single point on a slab, with a search for lower electronic states, 2 runs (84 to 91 atoms): 35 to 68 s each on 16 vCPUs (AMD EPYC).", "RPBE single point on a slab, with a search for lower electronic states, 2 runs (84 to 91 atoms): 26 to 39 s each on 16 vCPUs (AMD EPYC).", "rev-vdW-DF2 force constants of an adsorbate by finite differences in the DFT code, 2 runs (91 atoms): 541 to 1,258 s each on 16 vCPUs (AMD EPYC, Intel Xeon)."]}